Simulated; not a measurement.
{"formula": "Bi3Al5O12", "space_group": "Ia-3d", "property": "band gap", "method": {"name": "HSE06, without phonons or spin–orbit coupling, but for the values that name the coupling", "program": "dft", "known_error": "In our tests on 56 compounds of Tl, Pb or Bi, HSE06 without spin–orbit coupling missed the measured gap by 0.5 eV on average, and was usually too wide."}, "notes": ["The change that spin–orbit coupling makes to the gap is from HSE06 made self-consistent with it.", "HSE06's band edges weren't searched for again with the coupling, so its gap with that may really be narrower.", "In our tests on 16 gaps under 4 eV, HSE06 with the coupling was 0.2 eV narrower than measured on average, and it can be 1 eV narrower in an ionic crystal."], "caution": "The crystal's structure or ground state is in some doubt; see the notes after the results.", "values": {"band_gap_eV": 4.36, "gap_type": "indirect", "valence_top_at": "Γ", "conduction_bottom_at": "H", "least_direct_gap_eV": 4.59, "least_direct_gap_at": "Γ", "band_gap_with_spin_orbit_eV": 3.81, "least_direct_gap_with_spin_orbit_eV": 3.98}, "structure": {"cell": {"a": 12.269}, "sites": [["Bi", "24c", 0.125, 0, 0.25], ["Al", "16a", 0, 0, 0], ["Al", "24d", 0.375, 0, 0.25], ["O", "96h", 0.0343, 0.0464, 0.6468]], "relaxed_in": "r²SCAN", "starting_structure": "a calculated one from the Alexandria database"}, "ground_state": {"method": "r²SCAN", "program": "dft", "energy_above_hull_meV_per_atom": 59, "band_gap_eV": 3.65, "band_gap_with_spin_orbit_eV": 3.12, "magnetic_order": "none"}, "notes_on_the_results": {"notes": ["The remaining notes are on the crystal's structure and ground state.", "The ground state's band edges weren't searched for again with spin–orbit coupling, so its gap with that may be too wide."]}, "run_times": {"this_property": ["HSE06 single point with band energies, 2 runs (80 atoms, 2×2×2 k-mesh, bands at 1 k-point): 29 to 30 s each on 32 vCPUs (AMD EPYC).", "HSE06+SOC single point with band energies (80 atoms, 2×2×2 k-mesh, bands at 1 k-point): 3.6 min on 32 vCPUs (AMD EPYC).", "Together these used 2.5 vCPU-hours."]}}